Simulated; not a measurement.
{"formula": "ThOs2Si2", "space_group": "I4/mmm", "property": "orbital make-up of the electronic states", "method": {"name": "r²SCAN, with Löwdin's projections of the states", "program": "our DFT code", "known_error": "In our tests on 61 crystals, our DFT code and VASP agreed within 0.05 eV on a centre and 1 point on a share nine times in ten, but another choice of orbitals often changes a share by 10 to 60% of itself, and typically moves a centre by 0.1 eV, or by 0.3 for an early metal's d and 0.7 for a metal's p."}, "notes": ["Our DFT code projects the states on free atoms' orbitals, made orthogonal by Löwdin's method, and our own script averages over energy, so counts and shares are approximate.", "A shell's centre is the mean energy of the middle 80% of its filled states, over all its element's atoms, and its marks are the means around their 10% and 90% points. Its count includes its share of the bonds, so a formally empty shell has one too.", "Energies are from the Fermi level, and states are counted down to −12 eV, or −17 for Th 6d and Si 3p. A shell may have gaps between its marks, so its centre is a mean and needn't be a level. Weight in a distant band can pull a mark far out, and the centre too.", "Densities of states are of both spins, and are converged to about 5%, except beside narrow peaks and in dips. Those at the Fermi level are averaged over about 0.1 eV, so beside a steep edge they take in its tail.", "The rest of the states lies in shells that aren't named, such as most elements' outer s, or in no orbital, as between the atoms. Most metals' empty p shells aren't projected on, so their neighbours' counts and shares take in part of that weight.", "The d shell of Th is wide enough to take in part of the neighbours' states, so its weight in the filled states and at the Fermi level can be too high.", "The f shell of Th is empty in the free atom, so its count is mixed in from other states, and its weight in the filled states and at the Fermi level depends much on the projection.", "These states are calculated without spin–orbit coupling, which would split Os 5d, Th 5f and Th 6d."], "structure": {"cell": {"a": 4.224, "c": 9.762}, "sites": [["Th", "2a", 0, 0, 0], ["Os", "4d", 0, 0.5, 0.25], ["Si", "4e", 0, 0, 0.3677]], "relaxed_in": "r²SCAN", "starting_structure": "a calculated one from the Materials Project"}, "values": {"filled_shells": {"Th 6d": {"electrons_per_atom": 2.7, "centre_eV": -3.13, "lower_mark_eV": -8.0, "upper_mark_eV": -0.5}, "Th 5f": {"electrons_per_atom": 0.6, "centre_eV": -2.1, "lower_mark_eV": -5.4, "upper_mark_eV": -0.3}, "Os 5d": {"electrons_per_atom": 7.2, "centre_eV": -2.79, "lower_mark_eV": -5.7, "upper_mark_eV": -0.9}, "Si 3p": {"electrons_per_atom": 2.7, "centre_eV": -4.0, "lower_mark_eV": -6.6, "upper_mark_eV": -1.4}}, "states_at_the_fermi_level_per_eV_per_atom": 0.49, "mean_states_per_eV_per_atom_in_ranges_from_the_fermi_level": {"−1.5 to 0 eV": 0.7, "−0.3 to 0 eV": 0.56, "0 to 0.3 eV": 0.37, "0 to 1.5 eV": 0.36}, "shares_at_the_fermi_level_percent": {"Os 5d": 38, "Th 6d": 21, "Si 3p": 14, "Th 5f": 11, "the rest": 16}, "states_at_the_fermi_level_per_eV_per_atom_of_its_element": {"Th 6d": 0.52, "Th 5f": 0.27, "Os 5d": 0.47, "Si 3p": 0.17}}, "ground_state": {"method": "r²SCAN", "program": "our DFT code", "energy_above_hull_meV_per_atom": 0, "magnetic_order": "none"}, "notes_on_the_results": {"notes": ["Within 1.5 eV of the Fermi level the density of states, per eV and atom and averaged over about 0.1 eV, is highest (1.02) at the lower end of that range. Within 1.5 eV of the Fermi level it is lowest (0.29) at +0.50 eV."]}, "run_times": {"this_property": ["Our DFT code, r²SCAN single point with density of states (5 atoms, 9×9×9 k-mesh, 17×17×17 k-mesh for the density of states): 26 s on 4 vCPUs (AMD EPYC)."]}}